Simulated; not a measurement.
{"formula": "LaY2P3", "space_group": "P-3m1", "property": "relaxed structure and formation energy", "method": {"name": "r²SCAN", "program": "dft", "known_error": "On compounds other than oxides and halides in our tests, it missed measured formation enthalpies by 0.06 eV per atom and volumes by 1.6% on average. Its competing phases and elements may have used any of our builds. Put on one zero, their energies agreed within 0.13 meV per atom in nine of ten, but about one magnetic run in fifty ended in another state."}, "notes": ["A learned potential took the relaxation's first steps, and DFT finished it. No distortion of lower symmetry was looked for, except any that an order of spins or orbitals brings, so the crystal may be unstable against one.", "The hull is built from a list of measured and predicted phases of these elements, in the same method. Most of those were relaxed by a learned potential and then loosely by DFT, which in a few left the potential's cell as it was.", "In our tests the cohesive energies of 22 transition metals missed by 0.4 eV per atom on average, and a compound carries its elements' errors in proportion.", "The states at the Fermi level are averaged over about 0.1 eV.", "A label such as P1 counts that element's sites, in the structure's order.", "Our list of phases has no other structure of this formula, so none was compared."], "structure": {"cell": {"a": 4.109, "c": 10.074}, "sites": [["La", "1a", 0, 0, 0], ["Y", "2d", "1/3", "2/3", 0.34], ["P", "1b", 0, 0, 0.5], ["P", "2d", "1/3", "2/3", 0.8207]], "relaxed_in": "r²SCAN", "before_relaxation": {"source": "a calculated one from the Open Quantum Materials Database", "space_group": "P-3m1", "cell": {"a": 4.098, "c": 10.035}, "sites": [["La", "1a", 0, 0, 0], ["Y", "2d", "1/3", "2/3", 0.3398], ["P", "1b", 0, 0, 0.5], ["P", "2d", "1/3", "2/3", 0.8214]]}}, "values": {"formation_energy_eV_per_atom": -1.84, "energy_above_hull_meV_per_atom": 16, "cohesive_energy_eV_per_atom": 5.56, "band_gap_eV": 0.0, "states_at_fermi_level_per_eV_per_atom": 0.06, "unenhanced_sommerfeld_coefficient_mJ_per_K2_per_mol_of_atoms": 0.14, "density_g_per_cm3": 4.62, "volume_Å3_per_atom": 24.55, "magnetic_order": "none", "dimensions_of_bonding": 3, "is_polar": false, "nearest_neighbours_Å": {"Y–P": 2.87, "La–P": 2.98}, "neighbours": {"La": "6 P at 2.98 Å [LaP₆ octahedron]", "Y": "6 P at 2.87 Å [YP₆ octahedron]", "P1": "6 Y at 2.87 Å", "P2": "3 Y at 2.87 Å and 3 La at 2.98 Å"}, "lowest_mixture_of_other_formulas": [{"formula": "YP", "space_group": "Fm-3m", "share_of_atoms": 0.667, "formation_energy_eV_per_atom": -1.872, "structure_is_from": "the Materials Project"}, {"formula": "LaP", "space_group": "Fm-3m", "share_of_atoms": 0.333, "formation_energy_eV_per_atom": -1.823, "structure_is_from": "the Materials Project"}], "energy_above_that_mixture_meV_per_atom": 16}, "notes_on_the_results": {"notes": ["Through its 6 P, La shares edges with 6 La and 6 Y, and corners with 6 Y. Through its 6 P, Y shares edges with 3 La and 9 Y, and corners with 3 La and 3 Y (Y–P–Y 180°).", "The formation energy is relative to double hcp La, hcp Y (ferromagnetic in r²SCAN, unlike the real metal; the moments lower that metal by about 40 meV per Y atom) and black P (measured enthalpies usually start from red P or else from white P, which lies higher).", "No lower state came from starting with parallel spins.", "It has no gap, as the valence and conduction bands overlap, by at least 0.28 eV."]}, "run_times": {"relaxation_and_ground_state": ["The learned potential PET-MAD, first guess at the structure, which DFT may not use (6 atoms): 13 s on 4 vCPUs (AMD EPYC).", "r²SCAN single point, 5 runs (6 atoms): from 8 s (243 k-points, light settings) to 10 s (576 k-points) on 4 vCPUs (AMD EPYC), summing to 45 s.", "r²SCAN relaxation (6 atoms, 243 k-points, 4 steps): 14 s on 4 vCPUs (AMD EPYC).", "r²SCAN single point with band energies, 2 runs (6 atoms, 400 k-points): 12 s (bands at 192 k-points) and 13 s (bands at 26 k-points) on 4 vCPUs (AMD EPYC).", "r²SCAN single point with band energies (6 atoms, 400 k-points, bands at 624 k-points): 8 s on 16 vCPUs (Intel Xeon).", "Together these used 8.6 vCPU-minutes."]}}